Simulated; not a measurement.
{"formula": "Fr2ZnGe", "space_group": "Cmcm", "property": "orbital make-up of the electronic states", "method": {"name": "r²SCAN, with Löwdin's projections of the states", "program": "our DFT code", "known_error": "In our tests on 61 crystals, our DFT code and VASP agreed within 0.05 eV on a centre and 1 point on a share nine times in ten, but another choice of orbitals often changes a share by 10 to 60% of itself, and typically moves a centre by 0.1 eV, or by 0.3 for an early metal's d and 0.7 for a metal's p."}, "notes": ["Our DFT code projects the states on free atoms' orbitals, made orthogonal by Löwdin's method, and our own script averages over energy, so counts and shares are approximate.", "A shell's centre is the mean energy of the middle 80% of its filled states, over all its element's atoms, and its marks are the means around their 10% and 90% points. Its count includes its share of the bonds, so a formally empty shell has one too.", "In our tests against measurement (in arXiv:1505.05245 and arXiv:2007.11150), r²SCAN put the d states of Zn and Cd 1.6 to 3.2 eV too high.", "Energies are from the valence-band top, and states are counted down to −17 eV. A shell may have gaps between its marks, so its centre is a mean and needn't be a level. Weight in a distant band can pull a mark far out, and the centre too.", "The shares of the highest filled and the lowest empty state are means over any states that are degenerate with them. Those within 0.3 eV can differ, since a flatter band nearby can outweigh that state.", "The values leave out spin–orbit coupling.", "The remaining notes are on the crystal's structure and ground state.", "Nearly all the compounds of Fr from which the hull is built are copies of like elements' compounds, so a missing competing phase is likelier than usual."], "caution": "Some of these results are doubtful; see the notes after them.", "values": {"filled_shells": {"Zn 3d": {"electrons_per_atom": 10.0, "centre_eV": -7.12, "lower_mark_eV": -7.4, "upper_mark_eV": -6.8}, "Ge 4s": {"electrons_per_atom": 1.7, "centre_eV": -7.53, "lower_mark_eV": -9.2, "upper_mark_eV": -3.8}, "Ge 4p": {"electrons_per_atom": 4.1, "centre_eV": -1.27, "lower_mark_eV": -3.8, "upper_mark_eV": -0.3}}, "shares_within_0.3_eV_of_the_valence_band_top_percent": {"Ge 4p": 76, "Zn 3d": 1, "the rest": 22}, "shares_within_0.3_eV_of_the_conduction_band_bottom_percent": {"Ge 4s": 21, "Ge 4p": 9, "Zn 3d": 1, "the rest": 68}, "shares_of_the_highest_filled_state_percent": {"Ge 4p": 82, "Zn 3d": 1, "the rest": 17}, "shares_of_the_lowest_empty_state_percent": {"Ge 4s": 24, "Ge 4p": 3, "Zn 3d": 1, "the rest": 72}}, "structure": {"cell": {"a": 11.947, "b": 7.991, "c": 6.844}, "sites": [["Fr", "8g", 0.1666, 0.3455, 0.25], ["Zn", "4a", 0, 0, 0], ["Ge", "4c", 0, 0.7888, 0.25]], "relaxed_in": "r²SCAN", "starting_structure": "a guess, made by putting other elements into another crystal's structure, with its cell estimated from like compounds, by learned potentials and a fit to DFT's volumes"}, "ground_state": {"method": "r²SCAN", "program": "our DFT code", "energy_above_hull_meV_per_atom": 0, "magnetic_order": "none"}, "notes_on_the_results": {"notes": ["At the conduction-band bottom the band is so light that few k-points lie near it, so the shares within 0.3 eV of it may be off by 10 points.", "The rest of the states lies in shells that aren't named, such as most elements' outer s, or in no orbital, as between the atoms. At the conduction-band bottom it is so large that the named shells are a poor description. Most metals' empty p shells aren't projected on, so their neighbours' counts and shares take in part of that weight.", "The remaining notes are on the crystal's structure and ground state.", "In r²SCAN, a gap as narrow as this crystal's is often half the real one, or less."]}, "run_times": {"this_property": ["Our DFT code, r²SCAN single point with density of states (8 atoms, 5×5×5 k-mesh, 648-point k-mesh for the density of states): 13 s on 16 vCPUs (AMD EPYC)."]}}